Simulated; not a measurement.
{"material": "Pnma SrNbO₃(100) on P2₁/m Ta₂Se₃(10-1)", "family": "joints between two conductors", "design": {"substrate": "Ta2Se3", "film": "SrNbO3", "fit": 1}, "method": "One abrupt interface between two stoichiometric slabs in vacuum, at 0 K, with the film strained to the substrate. Indices are on the axes of each space group's standard setting. Each crystal was relaxed beforehand in r²SCAN+rVV10 in VASP. The learned potential PET-MAD ranked its faces and endings, and with D3 chose the arrangement, and but for magnetic metals and some other magnets set the film's thinning and inner displacements and each slab's far face, which DFT holds as they are. r²SCAN+rVV10 in our DFT code (PAW, 480 eV, dipole correction) relaxed up to 6 Å on each side of the interface, and the same atoms of each slab alone, for up to three pairs of endings. The values are those of the pair with the highest work of separation less the cost of its two cuts, which is the potential's less what the bare slabs gain in DFT.", "check_against_measurements": {"summary": "The works were compared with published values for 30 pairs. The 6 pairs of solid elements, whose values rest on estimated surface energies, were 0.27 J/m² off (root mean square), but the 24 of a metal on a carbide, nitride or boride, mostly measured as liquid drops and then raised by 28% (the median by which the solid metals' calculated surface energies exceed their liquids' measured surface tensions), were 1.3 J/m² too high on average, and their differences hardly beat predicting none (1.15 against 1.26 J/m²). The work functions of 41 faces, nearly all of elements, were 0.31 eV off, and 0.11 eV too low on average. Works between other compounds, and the distance, are unchecked. About a fifth of the library was added after this comparison: most of its magnets, ordered alloys and semimetals, every crystal of over 24 atoms, and those with Pr, Nd or a noble gas.", "properties": {"work of separation": {"bar": "missed, with an error in a change of 1.18 J/m², against a bar of 0.45 and 1.44 for predicting no change", "least_change_taken_as_resolved": "1.45 J/m²"}, "contact potential": {"bar": "missed, with an error in a change of 0.41 eV, against a bar of 0.30 and 0.82 for predicting no change", "least_change_taken_as_resolved": "0.45 eV"}}}, "warnings": ["SrNbO₃ is taken to have no magnetic order, and so has no spin here, whether or not r²SCAN would give it a moment.", "Nothing tests how far the two crystals would react in time, or whether this interface could be grown. Other faces, endings or oxygen contents can give very different values."], "caution": "Some of these results are doubtful; see the notes after them.", "substrate": {"formula": "Ta2Se3", "space_group": "P2_1/m", "lattice_lengths_A": [6.552, 3.415, 9.216], "face": "(10-1)", "cells_in_the_ending": 1, "outer_planes_before_relaxing": "Se₂, Se at 0.5 Å, Ta at 0.8 Å, Ta₂ at 1.8 Å", "on_the_relaxed_bare_face": "each element's outermost atom lies at a depth of 0.0 Å for Se and 1.1 Å for Ta", "bare_work_function_eV": 4.6}, "film": {"formula": "SrNbO3", "space_group": "Pnma", "lattice_lengths_A": [5.676, 8.051, 5.684], "face": "(100)", "cells_in_the_ending": 1, "outer_planes_before_relaxing": "SrNb₂O₂, O₄ at 1.4 Å, Sr₂Nb₂O₂ at 2.9 Å (the cut goes through a plane of Sr₂Nb₂O₂, and leaves it partly filled, with SrNb₂O₂)", "on_the_relaxed_bare_face": "each element's outermost atom lies at a depth of 0.0 Å for Sr, 0.2 Å for O and 0.5 Å for Nb", "note": "The lattice lengths are the unstrained crystal's, and the bare levels the strained film's.", "bare_work_function_eV": 2.28}, "fit": "3 cells of SrNbO₃(100) on 4 of Ta₂Se₃(10-1), with [01-1] along [101], in 135.4 Å² and 230 atoms; the film is strained by +0.6% and −1.9% in the plane and +0.8% along its normal", "values": {"work_of_separation_J_per_m2": 1.1, "shortest_distance_across_A": 2.59, "contact_potential_eV": -2.32}, "standard_errors": {}, "definitions": {"work_of_separation_J_per_m2": "The energy to part the interface into two relaxed slabs, with the film still strained.", "shortest_distance_across_A": "The shortest distance between an atom of the substrate and one of the film.", "contact_potential_eV": "The film's work function less the substrate's, on the bare faces that join."}, "search": ["the learned potential PET-MAD, with D3's dispersion, relaxed 48 placings of 3 pairs of endings, and has a work of separation of 1.26 J/m² for this one", "Ta₂Se₃ ends, before relaxing and in one cell of its face, in Se₂, Se at 0.5 Å, Ta at 0.8 Å, Ta₂ at 1.8 Å", "SrNbO₃ ends, before relaxing and in one cell of its face, in SrNb₂O₂, O₄ at 1.4 Å, Sr₂Nb₂O₂ at 2.9 Å (the cut goes through a plane of Sr₂Nb₂O₂, and leaves it partly filled, with SrNb₂O₂)"], "other_endings": ["in the same DFT with SrNbO₃ ending in O₂, Sr₂Nb₂O₂ at 1.3 Å, O₄ at 2.7 Å (the cut goes through a plane of O₄, and leaves it partly filled, with O₂), which ranks 0.06 J/m² behind: contact potential −1.54 eV and work of separation 1.11 J/m², with a bare work function of 3.05 eV for SrNbO₃ and O–Ta nearest across (its joined cell's furthest atom, of O, moved 0.73 Å)", "in the same DFT with SrNbO₃ ending in Sr, O₄ at 1.4 Å, Sr₂Nb₂O₂ at 2.8 Å (the cut goes through a plane of Sr₂Nb₂O₂, and leaves it partly filled, with Sr), which ranks 0.14 J/m² behind: contact potential −2.53 eV and work of separation 0.98 J/m², with a bare work function of 2.07 eV for SrNbO₃ and Sr–Se nearest across (its joined cell's furthest atom, of Sr, moved 1.61 Å; less sure, for a rearranged joined cell)"], "bonding": "shortest distance across 2.59 Å (Nb–Se, the film's atom first); contacts within 1.17 times their covalent radii and 0.7 Å of both atoms' shortest: Nb–Se 7.4 per nm² at 2.59–3.07 Å, Sr–Se 3.7 per nm² at 2.96–3.11 Å, Nb–Ta 1.5 per nm² at 3.11–3.13 Å, Sr–Ta 0.7 per nm² at 3.51 Å", "structure": {"cell_A": [[0.0, 9.912, 0.0], [-13.66, 0.0, 0.0], [0.0, 0.0, 38.4]], "symbols": "Se Se Se Ta Ta Ta Ta Se Se Se Se Se Se Ta Ta Ta Ta Se Se Se Se Se Se Ta Ta Ta Ta Se Se Se Se Se Se Ta Ta Ta Ta Se Se Se Se Se Se Ta Ta Ta Ta Se Se Se Se Se Se Ta Ta Ta Ta Se Se Se Se Se Se Ta Ta Ta Ta Se Se Se Se Se Se Ta Ta Ta Ta Se Se Se Sr O O O O Sr O Nb Nb O Sr O O O O Sr O Nb Nb O Sr O O O O Sr O Nb Nb O Sr O O O O Sr O Nb Nb O Sr O O O O Sr O Nb Nb O Sr O O O O Sr O Nb Nb O Sr O O O O Sr O Nb Nb O Sr O O O O Sr O Nb Nb O Sr O O O O Sr O Nb Nb O Sr O O O O Sr O Nb Nb O Sr O O O O Sr O Nb Nb O Sr O O O O Sr O Nb Nb O Sr O O O O Sr O Nb Nb O Sr O O O O Sr O Nb Nb O Sr O O O O Sr O Nb Nb O", "substrate_atoms": 80, "positions_from_the_learned_potential_A": [[-9.39, 9.64, 6.66], [-7.68, 6.41, 6.53], [-9.39, 3.42, 6.96], [-7.68, 1.59, 7.48], [-7.68, 8.29, 8.25], [-9.39, 5.81, 8.36], [-9.39, 2.62, 9.5], [-7.68, 0.7, 9.82], [-9.39, 7.7, 10.03], [-7.68, 4.6, 10.13], [-9.37, 2.53, 12.42], [-7.63, 9.27, 12.63], [-9.4, 6.37, 12.85], [-7.66, 4.49, 13.15], [-7.82, 1.3, 14.22], [-9.43, 8.7, 14.32], [-9.31, 5.48, 15.26], [-7.6, 3.61, 15.7], [-9.26, 0.53, 16.17], [-7.65, 7.45, 15.9], [-5.97, 9.64, 6.66], [-4.26, 6.41, 6.53], [-5.97, 3.42, 6.96], [-4.26, 1.59, 7.48], [-4.27, 8.29, 8.25], [-5.97, 5.81, 8.36], [-5.97, 2.62, 9.5], [-4.26, 0.7, 9.82], [-5.97, 7.7, 10.03], [-4.26, 4.6, 10.13], [-5.97, 2.47, 12.49], [-4.28, 9.29, 12.53], [-5.96, 6.4, 12.78], [-4.3, 4.49, 13.12], [-4.1, 1.25, 14.22], [-5.86, 8.69, 14.41], [-5.95, 5.52, 15.14], [-4.24, 3.62, 15.55], [-5.96, 0.79, 15.96], [-4.25, 7.3, 16.08], [-2.56, 9.64, 6.66], [-0.85, 6.41, 6.53], [-2.56, 3.42, 6.96], [-0.85, 1.59, 7.48], [-0.85, 8.29, 8.25], [-2.56, 5.81, 8.36], [-2.56, 2.62, 9.5], [-0.85, 0.7, 9.82], [-2.56, 7.7, 10.03], [-0.85, 4.6, 10.13], [-2.56, 2.51, 12.42], [-0.85, 9.26, 12.58], [-2.56, 6.35, 12.85], [-0.84, 4.46, 13.15], [-1.04, 1.26, 14.21], [-2.62, 8.64, 14.3], [-2.52, 5.46, 15.28], [-0.82, 3.57, 15.7], [-2.52, 0.44, 16.13], [-0.84, 7.43, 15.91], [-12.8, 9.64, 6.66], [-11.09, 6.41, 6.53], [-12.8, 3.42, 6.96], [-11.09, 1.59, 7.48], [-11.1, 8.29, 8.25], [-12.8, 5.81, 8.36], [-12.8, 2.62, 9.5], [-11.09, 0.7, 9.82], [-12.8, 7.7, 10.03], [-11.09, 4.6, 10.13], [-12.8, 2.46, 12.5], [-11.11, 9.32, 12.55], [-12.8, 6.37, 12.8], [-11.12, 4.48, 13.15], [-10.86, 1.29, 14.23], [-12.78, 8.69, 14.35], [-12.83, 5.45, 15.16], [-11.06, 3.66, 15.65], [-12.76, 0.78, 15.88], [-11.16, 7.3, 15.95], [-0.5, 6.09, 31.87], [-11.77, 2.0, 30.89], [-0.56, 8.34, 30.87], [-0.28, 3.94, 30.68], [-12.05, 6.65, 30.65], [-0.48, 1.1, 30.06], [-9.83, 2.93, 29.19], [-13.03, 7.79, 29.49], [-10.79, 1.15, 29.5], [-2.58, 2.65, 29.51], [-11.86, 4.45, 29.42], [-12.25, 1.82, 28.18], [-0.51, 8.96, 28.19], [-0.66, 3.82, 27.84], [-12.15, 7.0, 27.82], [-11.93, 9.43, 26.71], [-11.76, 4.34, 26.72], [-1.66, 9.44, 26.62], [-13.08, 2.78, 26.63], [-0.72, 1.28, 26.46], [-0.52, 6.08, 26.55], [-11.9, 1.78, 25.33], [-0.35, 8.62, 25.33], [-0.36, 3.67, 25.07], [-11.9, 6.74, 25.06], [-0.54, 1.15, 23.84], [-9.81, 2.92, 23.79], [-13.06, 7.76, 23.77], [-10.79, 1.16, 23.77], [-2.65, 2.69, 23.74], [-11.93, 4.48, 23.69], [-12.07, 1.96, 22.45], [-0.54, 8.72, 22.41], [-0.57, 3.83, 22.23], [-12.09, 6.89, 22.26], [-11.93, 9.41, 20.91], [-11.82, 4.39, 21.0], [-1.69, 9.4, 20.89], [-13.07, 2.84, 20.9], [-0.64, 1.22, 20.99], [-0.54, 6.15, 20.84], [-11.96, 1.83, 19.59], [-0.43, 8.66, 19.47], [-0.52, 3.5, 19.4], [-11.89, 6.91, 19.46], [-0.65, 1.24, 18.35], [-9.78, 2.9, 18.25], [-12.97, 7.74, 18.05], [-10.75, 1.16, 18.16], [-2.89, 2.83, 18.17], [-5.06, 9.4, 31.87], [-2.66, 5.31, 30.89], [-5.11, 1.74, 30.87], [-4.83, 7.24, 30.68], [-2.94, 0.04, 30.65], [-5.03, 4.4, 30.06], [-0.72, 6.24, 29.19], [-3.93, 1.18, 29.49], [-1.68, 4.45, 29.5], [-7.14, 5.96, 29.51], [-2.76, 7.75, 29.42], [-3.14, 5.12, 28.18], [-5.06, 2.35, 28.19], [-5.21, 7.13, 27.84], [-3.04, 0.4, 27.82], [-2.83, 2.83, 26.71], [-2.65, 7.65, 26.72], [-6.21, 2.83, 26.62], [-3.97, 6.09, 26.63], [-5.28, 4.59, 26.46], [-5.07, 9.38, 26.55], [-2.8, 5.09, 25.33], [-4.9, 2.02, 25.33], [-4.91, 6.98, 25.07], [-2.79, 0.13, 25.06], [-5.09, 4.45, 23.84], [-0.71, 6.22, 23.79], [-3.96, 1.16, 23.77], [-1.68, 4.46, 23.77], [-7.21, 6.0, 23.74], [-2.83, 7.78, 23.69], [-2.98, 5.26, 22.47], [-5.11, 2.16, 22.46], [-5.1, 7.12, 22.26], [-2.96, 0.26, 22.27], [-2.82, 2.8, 20.91], [-2.7, 7.68, 21.0], [-6.28, 2.8, 20.89], [-3.96, 6.13, 20.93], [-5.22, 4.53, 20.97], [-5.1, 9.39, 20.82], [-2.82, 5.14, 19.62], [-5.03, 2.02, 19.58], [-5.02, 6.89, 19.46], [-2.81, 0.38, 19.5], [-5.1, 4.44, 18.35], [-0.52, 6.05, 18.36], [-4.02, 1.12, 18.14], [-1.69, 4.59, 18.12], [-7.24, 5.94, 18.34], [-9.61, 2.79, 31.87], [-7.22, 8.61, 30.89], [-9.66, 5.04, 30.87], [-9.39, 0.63, 30.68], [-7.5, 3.34, 30.65], [-9.58, 7.71, 30.06], [-5.28, 9.54, 29.19], [-8.48, 4.48, 29.49], [-6.23, 7.75, 29.5], [-11.69, 9.26, 29.51], [-7.31, 1.14, 29.42], [-7.69, 8.43, 28.18], [-9.61, 5.66, 28.19], [-9.76, 0.52, 27.84], [-7.6, 3.7, 27.82], [-7.38, 6.13, 26.71], [-7.2, 1.04, 26.72], [-10.77, 6.14, 26.62], [-8.52, 9.39, 26.63], [-9.83, 7.89, 26.46], [-9.62, 2.77, 26.55], [-7.35, 8.39, 25.33], [-9.46, 5.32, 25.33], [-9.46, 0.37, 25.07], [-7.35, 3.43, 25.06], [-9.64, 7.75, 23.84], [-5.26, 9.53, 23.79], [-8.51, 4.46, 23.77], [-6.23, 7.76, 23.77], [-11.76, 9.3, 23.74], [-7.38, 1.17, 23.69], [-7.51, 8.53, 22.43], [-9.67, 5.45, 22.46], [-9.64, 0.49, 22.26], [-7.56, 3.59, 22.24], [-7.36, 6.13, 20.9], [-7.22, 1.05, 21.05], [-10.82, 6.12, 20.92], [-8.47, 9.43, 20.9], [-9.75, 7.85, 20.95], [-9.67, 2.8, 20.84], [-7.34, 8.44, 19.52], [-9.54, 5.35, 19.6], [-9.58, 0.4, 19.5], [-7.35, 3.52, 19.4], [-9.54, 7.82, 18.34], [-5.04, 9.37, 18.31], [-8.62, 4.47, 18.12], [-6.08, 7.72, 18.04], [-11.75, 9.33, 18.26]], "relaxed_positions_A": [[-9.39, 9.64, 6.66], [-7.68, 6.41, 6.53], [-9.39, 3.42, 6.96], [-7.68, 1.59, 7.48], [-7.68, 8.29, 8.25], [-9.39, 5.81, 8.36], [-9.39, 2.62, 9.5], [-7.68, 0.7, 9.82], [-9.39, 7.7, 10.03], [-7.68, 4.6, 10.13], [-9.36, 2.52, 12.43], [-7.61, 9.27, 12.66], [-9.4, 6.34, 12.89], [-7.68, 4.46, 13.22], [-7.86, 1.31, 14.26], [-9.4, 8.67, 14.38], [-9.27, 5.46, 15.33], [-7.55, 3.61, 15.79], [-9.25, 0.49, 16.22], [-7.61, 7.42, 15.97], [-5.97, 9.64, 6.66], [-4.26, 6.41, 6.53], [-5.97, 3.42, 6.96], [-4.26, 1.59, 7.48], [-4.27, 8.29, 8.25], [-5.97, 5.81, 8.36], [-5.97, 2.62, 9.5], [-4.26, 0.7, 9.82], [-5.97, 7.7, 10.03], [-4.26, 4.6, 10.13], [-5.96, 2.47, 12.51], [-4.24, 9.28, 12.56], [-5.97, 6.34, 12.8], [-4.28, 4.47, 13.15], [-4.03, 1.26, 14.22], [-5.82, 8.65, 14.45], [-5.91, 5.52, 15.17], [-4.2, 3.6, 15.59], [-5.91, 0.77, 15.97], [-4.25, 7.26, 16.15], [-2.56, 9.64, 6.66], [-0.85, 6.41, 6.53], [-2.56, 3.42, 6.96], [-0.85, 1.59, 7.48], [-0.85, 8.29, 8.25], [-2.56, 5.81, 8.36], [-2.56, 2.62, 9.5], [-0.85, 0.7, 9.82], [-2.56, 7.7, 10.03], [-0.85, 4.6, 10.13], [-2.54, 2.51, 12.41], [-0.84, 9.26, 12.61], [-2.56, 6.34, 12.86], [-0.85, 4.45, 13.21], [-1.07, 1.27, 14.24], [-2.6, 8.62, 14.37], [-2.48, 5.45, 15.32], [-0.81, 3.55, 15.75], [-2.52, 0.44, 16.17], [-0.79, 7.41, 15.96], [-12.8, 9.64, 6.66], [-11.09, 6.41, 6.53], [-12.8, 3.42, 6.96], [-11.09, 1.59, 7.48], [-11.1, 8.29, 8.25], [-12.8, 5.81, 8.36], [-12.8, 2.62, 9.5], [-11.09, 0.7, 9.82], [-12.8, 7.7, 10.03], [-11.09, 4.6, 10.13], [-12.79, 2.46, 12.52], [-11.06, 9.3, 12.57], [-12.81, 6.33, 12.84], [-11.11, 4.46, 13.2], [-10.81, 1.27, 14.26], [-12.73, 8.66, 14.37], [-12.79, 5.42, 15.2], [-11.03, 3.62, 15.69], [-12.73, 0.76, 15.91], [-11.16, 7.26, 16.0], [-0.51, 6.02, 31.96], [-11.78, 1.93, 30.98], [-0.57, 8.27, 30.97], [-0.29, 3.87, 30.77], [-12.06, 6.57, 30.74], [-0.49, 1.03, 30.15], [-9.84, 2.86, 29.28], [-13.04, 7.71, 29.59], [-10.8, 1.07, 29.6], [-2.59, 2.58, 29.6], [-11.87, 4.37, 29.51], [-12.26, 1.74, 28.27], [-0.52, 8.89, 28.29], [-0.67, 3.75, 27.93], [-12.16, 6.93, 27.92], [-11.95, 9.36, 26.81], [-11.77, 4.27, 26.81], [-1.67, 9.37, 26.71], [-13.09, 2.71, 26.72], [-0.73, 1.21, 26.55], [-0.53, 6.0, 26.64], [-11.91, 1.71, 25.42], [-0.36, 8.55, 25.42], [-0.37, 3.6, 25.16], [-11.91, 6.67, 25.15], [-0.55, 1.07, 23.93], [-9.82, 2.85, 23.88], [-13.07, 7.69, 23.86], [-10.8, 1.08, 23.86], [-2.66, 2.62, 23.83], [-11.94, 4.41, 23.78], [-12.09, 1.9, 22.55], [-0.56, 8.65, 22.52], [-0.58, 3.75, 22.32], [-12.1, 6.82, 22.36], [-11.93, 9.35, 21.02], [-11.84, 4.32, 21.09], [-1.69, 9.32, 20.98], [-13.07, 2.76, 20.98], [-0.63, 1.13, 21.08], [-0.55, 6.06, 20.9], [-11.95, 1.75, 19.69], [-0.46, 8.55, 19.59], [-0.55, 3.39, 19.49], [-11.9, 6.86, 19.58], [-0.62, 1.16, 18.42], [-9.78, 2.82, 18.3], [-12.98, 7.66, 18.19], [-10.76, 1.07, 18.24], [-2.9, 2.78, 18.23], [-5.07, 9.32, 31.96], [-2.67, 5.23, 30.98], [-5.12, 1.66, 30.97], [-4.84, 7.17, 30.77], [-2.95, -0.03, 30.74], [-5.04, 4.33, 30.15], [-0.73, 6.16, 29.28], [-3.94, 1.1, 29.59], [-1.69, 4.38, 29.6], [-7.15, 5.88, 29.6], [-2.77, 7.68, 29.51], [-3.15, 5.05, 28.27], [-5.07, 2.28, 28.29], [-5.22, 7.05, 27.93], [-3.05, 0.32, 27.92], [-2.84, 2.75, 26.81], [-2.66, 7.58, 26.81], [-6.22, 2.76, 26.71], [-3.98, 6.01, 26.72], [-5.29, 4.51, 26.55], [-5.08, 9.31, 26.64], [-2.81, 5.01, 25.42], [-4.92, 1.94, 25.42], [-4.92, 6.9, 25.16], [-2.81, 0.06, 25.15], [-5.1, 4.38, 23.93], [-0.72, 6.15, 23.88], [-3.97, 1.08, 23.86], [-1.69, 4.39, 23.86], [-7.22, 5.92, 23.83], [-2.84, 7.71, 23.78], [-2.99, 5.2, 22.57], [-5.12, 2.09, 22.56], [-5.12, 7.04, 22.35], [-2.98, 0.19, 22.36], [-2.83, 2.73, 20.99], [-2.73, 7.62, 21.09], [-6.29, 2.72, 20.99], [-3.96, 6.06, 21.03], [-5.22, 4.45, 21.06], [-5.1, 9.31, 20.9], [-2.81, 5.09, 19.69], [-5.02, 1.96, 19.67], [-5.04, 6.79, 19.56], [-2.81, 0.33, 19.59], [-5.16, 4.36, 18.4], [-0.49, 5.94, 18.39], [-4.03, 1.04, 18.23], [-1.71, 4.5, 18.2], [-7.28, 5.87, 18.41], [-9.62, 2.71, 31.96], [-7.23, 8.54, 30.98], [-9.67, 4.97, 30.97], [-9.4, 0.56, 30.77], [-7.51, 3.27, 30.74], [-9.59, 7.64, 30.15], [-5.29, 9.47, 29.28], [-8.49, 4.41, 29.59], [-6.25, 7.68, 29.6], [-11.7, 9.19, 29.6], [-7.32, 1.07, 29.51], [-7.7, 8.35, 28.27], [-9.62, 5.59, 28.29], [-9.77, 0.44, 27.93], [-7.61, 3.63, 27.92], [-7.39, 6.06, 26.81], [-7.21, 0.97, 26.81], [-10.78, 6.06, 26.71], [-8.53, 9.32, 26.72], [-9.84, 7.82, 26.55], [-9.63, 2.7, 26.64], [-7.36, 8.32, 25.42], [-9.47, 5.25, 25.42], [-9.47, 0.3, 25.16], [-7.36, 3.36, 25.15], [-9.65, 7.68, 23.93], [-5.27, 9.46, 23.88], [-8.52, 4.39, 23.86], [-6.24, 7.69, 23.86], [-11.77, 9.23, 23.83], [-7.39, 1.1, 23.78], [-7.52, 8.48, 22.54], [-9.68, 5.38, 22.57], [-9.65, 0.42, 22.35], [-7.57, 3.51, 22.34], [-7.36, 6.03, 20.97], [-7.24, 0.99, 21.13], [-10.82, 6.04, 21.02], [-8.48, 9.34, 21.0], [-9.76, 7.77, 21.05], [-9.67, 2.72, 20.88], [-7.35, 8.36, 19.65], [-9.56, 5.29, 19.67], [-9.61, 0.3, 19.59], [-7.36, 3.47, 19.53], [-9.5, 7.72, 18.41], [-5.03, 9.3, 18.38], [-8.68, 4.4, 18.19], [-6.07, 7.64, 18.15], [-11.8, 9.26, 18.31]], "largest_force_eV_per_A": 0.04}, "notes_on_the_results": {"warnings": ["Alone, the slab of SrNbO₃ has rearranged, moving an atom of O by 1.2 Å. Its bare levels are that slab's, and the work is measured against it."]}, "run_times": ["structure search with the learned potential PET-MAD and D3 (230 atoms): 886 s on 16 vCPUs (AMD EPYC).", "r²SCAN+rVV10 relaxation of a slab in our DFT code, 5 runs (150 to 230 atoms): 2,347 to 9,618 s each on 16 vCPUs (Intel Xeon).", "r²SCAN+rVV10 single point of a slab in our DFT code (230 atoms): 940 s on 60 vCPUs (AMD EPYC).", "r²SCAN+rVV10 relaxation of a slab in our DFT code, 4 runs (80 to 230 atoms): 519 to 2,193 s each on 16 vCPUs (Intel Xeon).", "r²SCAN+rVV10 single point of a slab in our DFT code, 4 runs (80 to 230 atoms): 89 to 1,249 s each on 16 vCPUs (Intel Xeon).", "r²SCAN+rVV10 single point of a slab in our DFT code, 2 runs (150 atoms): 1,001 to 1,002 s each on 16 vCPUs (Intel Xeon).", "a step, with no result as it stopped with an error, 2 runs: 730 to 848 s each on 16 vCPUs (Intel Xeon)."]}